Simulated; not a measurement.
{"formula": "Rb2SrPuBr8", "space_group": "P2/m", "property": "effective masses", "method": {"name": "r²SCAN+rVV10 without spin–orbit coupling or phonons, as the bare bands' conductivity masses, averaged over each edge's carriers at 300 K", "program": "The DFT code and BoltzTraP2 26.3.1"}, "notes": ["A carrier's mass is the harmonic mean over directions.", "The distance to the next band is the least at one k-point, among the states within 0.1 eV of the edge.", "The moments are held in their order, which a real crystal may have lost at 300 K. Another order, even of nearly the same energy, can halve or double a heavy mass.", "Values are capped at 50 mₑ. A heavier mass is only rough, and the interpolation's noise can make it far too light.", "In reality an actinide's 5f bands are much changed by spin–orbit coupling and by correlation, which are left out, so the figures for any edge that is made of them are only a rough guide.", "The remaining notes are on the crystal's structure and ground state.", "A partly filled 5f shell has several states in r²SCAN, and a calculation can end in one that is up to 0.1 eV per atom above the lowest, with another gap and another ranking of the magnetic orders.", "r²SCAN puts the filled 5f levels of plutonium too high and the empty ones too low, so the real gap may be much wider than r²SCAN's, as it was by 1.5 to 2 eV in our tests of three dioxides.", "r²SCAN+rVV10 can choose the wrong magnetic order, or give one to a crystal that really has none."], "caution": "Some of these results are doubtful; see the notes after them.", "structure": {"cell": {"a": 6.338, "b": 9.117, "c": 8.214, "beta": 88.05}, "sites": [["Rb", "2i", 0, 0.2506, 0], ["Sr", "1g", 0.5, 0, 0.5], ["Pu", "1h", 0.5, 0.5, 0.5], ["Br", "2m", 0.2523, 0, 0.2048], ["Br", "2n", 0.2946, 0.5, 0.2115], ["Br", "4o", 0.2448, 0.2753, 0.6217]], "relaxed_in": "r²SCAN+rVV10", "starting_structure": "a calculated one from the Alexandria database"}, "values": {"electron_mass_mₑ": "over 50", "electron_masses_by_direction_mₑ": {"along c": "over 50", "along b": "over 50", "normal to the bc plane": "over 50"}, "electron_density_of_states_mass_mₑ": 17, "effective_density_of_conduction_states_at_300_K_per_cm3": 1.7e+21, "distance_to_the_next_conduction_band_of_its_spin_eV": 0.13, "hole_mass_mₑ": 33, "hole_masses_by_direction_mₑ": {"at 7° from the normal to the ab plane": 16, "at 7° from a": "over 50", "along b": "over 50"}, "hole_density_of_states_mass_mₑ": 14, "effective_density_of_valence_states_at_300_K_per_cm3": 1.4e+21, "distance_to_the_next_valence_band_of_its_spin_eV": 0.0}, "ground_state": {"method": "r²SCAN+rVV10", "program": "dft", "energy_above_hull_meV_per_atom": 101, "magnetic_order": "antiferromagnetic", "kind_of_order_is_decided_in_this_method": false}, "notes_on_the_results": {"notes": ["Electrons: 560 mₑ along c, 820 along b and 26000 normal to the bc plane, with a harmonic mean of 990. Their density-of-states mass, with all bands and valleys, is 16.5 mₑ. At the edge's own wavevector, the next band of its spin lies 0.18 eV higher. Among the states within 0.1 eV of the edge, that vertical distance falls to about 0.13 eV.", "Holes: 16.2 mₑ at 7° from the normal to the ab plane, 67 at 7° from a and 71 along b, with a harmonic mean of 33.0. Their density-of-states mass, with all bands and valleys, is 14.4 mₑ. At the edge's own wavevector, the next band of its spin lies 0.02 eV lower. Among the states within 0.1 eV of the edge, that vertical distance falls to zero.", "The gap of these bands, 0.75 eV, is well under HSE06's, 1.62, so their edges may be other states than the real ones, or have other shapes.", "The magnetic cell is twice as large as the crystal's primitive cell. That folds the bands, so the next band can be the same one, brought from another wavevector.", "The remaining notes are on the crystal's structure and ground state.", "The ground state's moments on plutonium are the spins alone, without the orbital moments that spin–orbit coupling brings. The real moments on plutonium, and their order, may be quite different, or they may vanish.", "The magnetic order is undecided, since the orders that were compared may have ended in different structures or states.", "Against the structure on which the magnetic orders were first compared, the lowest one's relaxation strains the crystal by up to 3.2% and shifts atoms by up to 0.10 Å."], "on_the_method": {"known_error": "We have no test on magnets or on bands as narrow as its electrons' and holes', whose masses depend strongly on the functional, and whose real carriers often hop as small polarons."}}, "run_times": {"this_property": ["r²SCAN+rVV10 single point with band energies, 5 runs (24 atoms, 54 k-points, spin-polarised): from 89 s (bands at 22 k-points) to 11 min (bands at 320 k-points) on 16 vCPUs, summing to 22 min.", "BoltzTraP2, band interpolation and Boltzmann transport (24 atoms, 26 bands, 50 irreducible k-points): 4 s on 4 vCPUs (AMD EPYC).", "Together these used 5.9 vCPU-hours."]}}